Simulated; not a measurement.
{"formula": "K2Ag2PaSe4", "space_group": "C2/m", "property": "relaxed structure and formation energy", "method": {"name": "r²SCAN+rVV10", "program": "dft", "known_error": "On compounds of Pa to Cm in our tests, with or without rVV10, it missed over 50 measured formation enthalpies by 0.07 to 0.08 eV per atom and 147 volumes by 2.2% on average. Its competing phases and elements may have used any of our builds. Put on one zero, their energies agreed within 0.13 meV per atom in nine of ten, but about one magnetic run in fifty ended in another state."}, "notes": ["A learned potential took the relaxation's first steps, and DFT finished it. No distortion of lower symmetry was looked for, except any that an order of spins or orbitals brings, so the crystal may be unstable against one.", "The values with spin–orbit coupling rest on a further run, with no atom moved and the spins started along c. All the others leave it out. With Pa to Cm we haven't tested the coupling's effect on the formation energy against measurement, and it can differ much between functionals and between programs.", "The hull is built from a list of measured and predicted phases of these elements, in the same method. Most of those were relaxed by a learned potential and then loosely by DFT, which in a few left the potential's cell as it was.", "In our tests the cohesive energies of 22 transition metals missed by 0.4 eV per atom on average, and a compound carries its elements' errors in proportion.", "In our tests the cohesive energies of Th to Cm missed by up to 1 eV per atom.", "A label such as Se1 counts that element's sites, in the structure's order.", "The formation energy is relative to bcc K, fcc Ag, tetragonal Pa and trigonal Se.", "Our list of phases has no other structure of this formula, so none was compared.", "Few compounds of Pa have been made, so a missing competing phase is likelier than usual.", "A partly filled 5f shell has several states in r²SCAN, and a calculation can end in one that is up to 0.1 eV per atom above the lowest, with another gap and another ranking of the magnetic orders.", "The moments on protactinium are the spins alone, without the orbital moment, which opposes the spin and is usually as large or larger. The real moments on protactinium, and their order, may be quite different, or they may vanish.", "Protactinium has no stable isotope, so this crystal is radioactive.", "Its gap is called direct or indirect in the zone of the magnetic cell, which is twice as large as the crystal's primitive cell and folds its bands. r²SCAN puts the filled 5f levels of protactinium too high and the empty ones too low, so the real gap may be much wider than r²SCAN's.", "With spin–orbit coupling a gap in r²SCAN+rVV10 is usually too narrow, so it needn't be nearer the real one than the gap without.", "r²SCAN+rVV10 can choose the wrong magnetic order, or give one to a crystal that really has none."], "caution": "Some of these results are doubtful; see the notes after them.", "values": {"formation_energy_eV_per_atom": -1.178, "energy_above_hull_meV_per_atom": 0, "cohesive_energy_eV_per_atom": 4.05, "band_gap_eV": 0.77, "gap_is_direct": true, "least_direct_gap_eV": 0.77, "density_g_per_cm3": 5.81, "volume_Å3_per_atom": 26.71, "magnetic_order": "antiferromagnetic", "kind_of_order_is_decided_in_this_method": true, "net_moment_μB_per_formula_unit": 0.0, "formation_energy_with_spin_orbit_eV_per_atom": -1.175, "band_gap_with_spin_orbit_eV": 0.64, "dimensions_of_bonding": 3, "is_polar": false, "nearest_neighbours_Å": {"Ag–Se": 2.64, "Pa–Se": 2.88, "K–Se": 3.32}, "neighbours": {"K": "7 Se at 3.32 to 3.50 Å", "Ag": "4 Se (1 at 2.64, 2 at 2.70 and 1 at 2.77 Å) and 2 Ag at 2.90 Å [AgSe₄ tetrahedron, angles 104 to 116°]", "Pa": "6 Se (2 at 2.88 and 4 at 2.91 Å) [PaSe₆ octahedron, angles 85 to 95°]", "Se1": "3 Ag (2 at 2.70 and 1 at 2.77 Å), 1 Pa at 2.88 Å and 3 K (2 at 3.32 and 1 at 3.34 Å)", "Se2": "1 Ag at 2.64 Å, 2 Pa at 2.91 Å and 4 K (2 at 3.48 and 2 at 3.50 Å)"}, "shortest_distances_of_other_pairs_Å": {"Ag–Pa": 3.56, "K–Ag": 3.6, "K–K": 3.91}, "lowest_mixture_of_other_formulas": [{"formula": "K3PaSe4", "space_group": "P2/c", "share_of_atoms": 0.533, "formation_energy_eV_per_atom": -1.612, "structure_is_by_analogy": true}, {"formula": "Ag2Se", "space_group": "P2_12_12_1", "share_of_atoms": 0.2, "formation_energy_eV_per_atom": -0.125, "structure_is_from": "the Materials Project"}, {"formula": "KPa2Se5", "space_group": "I4/mcm", "share_of_atoms": 0.178, "formation_energy_eV_per_atom": -1.639, "structure_is_from": "Alexandria"}, {"formula": "Ag", "share_of_atoms": 0.089}], "energy_above_that_mixture_meV_per_atom": -2}, "structure": {"cell": {"a": 15.36, "b": 4.241, "c": 7.889, "beta": 110.69}, "sites": [["K", "4i", 0.1355, 0, 0.5724], ["Ag", "4i", 0.3164, 0, 0.0128], ["Pa", "2a", 0, 0, 0], ["Se", "4i", 0.1967, 0, 0.206], ["Se", "4i", 0.4895, 0, 0.2446]], "relaxed_in": "r²SCAN+rVV10", "before_relaxation": {"source": "a calculated one from the Alexandria database", "space_group": "C2/m", "cell": {"a": 15.537, "b": 4.265, "c": 8.035, "beta": 110.33}, "sites": [["K", "4i", 0.1358, 0, 0.5736], ["Ag", "4i", 0.319, 0, 0.0151], ["Pa", "2a", 0, 0, 0], ["Se", "4i", 0.1946, 0, 0.2013], ["Se", "4i", 0.4907, 0, 0.2411]]}}, "notes_on_the_results": {"notes": ["Through its 4 Se, Ag shares edges with 2 Ag and 2 Pa, and corners with 2 Ag (Ag–Se–Ag 104°) and 1 Pa. Through its 6 Se, Pa shares edges with 4 Ag and 2 Pa, and corners with 2 Ag. That count leaves out K.", "Its band edges weren't searched for again with spin–orbit coupling, so its gap with that may be too wide."]}, "run_times": {"relaxation_and_ground_state": ["The learned potential PET-MAD, first guess at the structure, which DFT may not use (9 atoms): 13 s on 4 vCPUs (Intel Xeon).", "r²SCAN+rVV10 single point, 5 runs (9 atoms): from 12 s (60 k-points, light settings) to 38 s (48 k-points, spin-polarised) on 4 vCPUs (Intel Xeon), summing to 2.0 min.", "r²SCAN+rVV10 single point, 4 runs (18 atoms, spin-polarised): from 8 s (36 k-points, light settings) to 85 s (32 k-points, light settings) on 16 vCPUs, summing to 2.8 min.", "r²SCAN+rVV10 relaxation (9 atoms, 200 k-points, spin-polarised, 8 steps): 2.0 min on 16 vCPUs (AMD EPYC).", "r²SCAN+rVV10 single point, 4 runs (spin-polarised): from 23 s (18 atoms, 36 k-points, light settings) to 1.8 min (9 atoms, 192 k-points) on 16 vCPUs (Intel Xeon), summing to 4.0 min.", "r²SCAN+rVV10 single point, 2 runs (9 atoms, spin-polarised, light settings): 62 s (60 k-points) and 70 s (64 k-points) on 4 vCPUs (Intel Xeon).", "r²SCAN+rVV10 relaxation (18 atoms, 48 k-points, spin-polarised, 5 steps): 56 s on 16 vCPUs (Intel Xeon).", "r²SCAN+rVV10 single point with band energies, 3 runs (18 atoms, spin-polarised): from 37 s (36 k-points, bands at 14 k-points) to 2.5 min (100 k-points, bands at 155 k-points) on 16 vCPUs, summing to 4.0 min.", "r²SCAN+rVV10+SOC single point with band energies (18 atoms, 36 k-points, bands at 14 k-points): 81 s on 16 vCPUs (AMD EPYC).", "Together these used 4.3 vCPU-hours."]}}